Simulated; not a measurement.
{"formula": "TiFe4In", "space_group": "F-43m", "property": "relaxed structure and formation energy", "method": {"name": "r²SCAN", "program": "dft", "known_error": "On magnetic metals in our tests, it missed measured formation enthalpies by 0.08 eV per atom and volumes by 2% on average. Its competing phases and elements may have used any of our builds. Put on one zero, their energies agreed within 0.13 meV per atom in nine of ten, but about one magnetic run in fifty ended in another state."}, "notes": ["A learned potential took the relaxation's first steps, and DFT finished it. No distortion of lower symmetry was looked for, except any that an order of spins or orbitals brings, so the crystal may be unstable against one.", "The hull is built from a list of measured and predicted phases of these elements, in the same method. Most of those were relaxed by a learned potential and then loosely by DFT, which in a few left the potential's cell as it was.", "In our tests the cohesive energies of 22 transition metals missed by 0.4 eV per atom on average, and a compound carries its elements' errors in proportion.", "The states at the Fermi level are averaged over about 0.1 eV.", "Our list of phases has no other structure of this formula, so none was compared.", "r²SCAN puts the magnetic metals Cr, Fe and Co too low in energy beside many of their compounds, so one that has been made can seem unstable, most of all where that element is among its competing phases. In our tests, the formation energies of CoSb, Co₂P, Zr₂Co, HfCo₂, FeGe, FeSi and Cr₃Si lay about 0.1 to 0.2 eV per atom above measured ones, but those of Pt's alloys with Cr or Fe (CrPt₃, FePt, FePt₃ and Fe₃Pt) lay about as far below.", "r²SCAN can give a metal moments that are too large, or that the real one lacks, and can choose the wrong order."], "values": {"formation_energy_eV_per_atom": -0.094, "energy_above_hull_meV_per_atom": 30, "cohesive_energy_eV_per_atom": 4.38, "band_gap_eV": 0.0, "states_at_fermi_level_per_eV_per_atom": 0.68, "unenhanced_sommerfeld_coefficient_mJ_per_K2_per_mol_of_atoms": 1.6, "density_g_per_cm3": 7.74, "volume_Å3_per_atom": 13.8, "magnetic_order": "ferrimagnetic", "kind_of_order_is_decided_in_this_method": true, "net_moment_μB_per_formula_unit": 7.7, "dimensions_of_bonding": 3, "is_polar": false, "nearest_neighbours_Å": {"Fe–Fe": 2.44, "Fe–In": 2.87, "Ti–Fe": 2.87}, "neighbours": {"Ti": "12 Fe at 2.87 Å and 4 In at 3.00 Å", "Fe": "6 Fe (3 at 2.44 and 3 at 2.45 Å), 3 Ti at 2.87 Å and 3 In at 2.87 Å [icosahedron]", "In": "12 Fe at 2.87 Å and 4 Ti at 3.00 Å"}, "lowest_mixture_of_other_formulas": [{"formula": "Fe", "share_of_atoms": 0.467}, {"formula": "TiFe2", "space_group": "Fd-3m", "share_of_atoms": 0.3, "formation_energy_eV_per_atom": -0.218, "structure_is_by_analogy": true}, {"formula": "Ti2In5", "space_group": "P4/mbm", "share_of_atoms": 0.233, "formation_energy_eV_per_atom": -0.251, "structure_is_from": "the Materials Project"}], "energy_above_that_mixture_meV_per_atom": 30}, "structure": {"cell": {"a": 6.919}, "sites": [["Ti", "4a", 0, 0, 0], ["Fe", "16e", 0.6254, 0.6254, 0.6254], ["In", "4c", 0.25, 0.25, 0.25]], "relaxed_in": "r²SCAN", "before_relaxation": {"source": "a calculated one from the Alexandria database", "space_group": "F-43m", "cell": {"a": 6.868}, "sites": [["Ti", "4a", 0, 0, 0], ["Fe", "16e", 0.6247, 0.6247, 0.6247], ["In", "4c", 0.25, 0.25, 0.25]]}}, "notes_on_the_results": {"notes": ["The formation energy is relative to ω-Ti (lower in r²SCAN than its usual form), ferromagnetic bcc Fe and tetragonal In.", "The TiFe₂ in the mixture lies 7 meV per atom below a measured form, which is in space group P6_3/mmc (COD 1539904)."]}, "run_times": {"relaxation_and_ground_state": ["The learned potential PET-OMat, first guess at the structure, which DFT may not use (6 atoms): 9 s on 4 vCPUs (AMD EPYC).", "r²SCAN single point (6 atoms, 5×5×5 k-mesh, spin-polarised): 9 s on 4 vCPUs (AMD EPYC).", "r²SCAN relaxation (6 atoms, 8×8×8 k-mesh, spin-polarised, 6 steps): 18 s on 4 vCPUs (AMD EPYC).", "r²SCAN relaxation (6 atoms, 8×8×8 k-mesh, spin-polarised, 7 steps): 20 s on 16 vCPUs (AMD EPYC).", "r²SCAN single point, 13 runs: from 5 s (6 atoms, 7×7×7 k-mesh, light settings) to 64 s (6 atoms, 1,152 k-points, spin-polarised) on 4 vCPUs (AMD EPYC), summing to 3.6 min.", "r²SCAN single point (12 atoms, 216 k-points, spin-polarised, light settings): 17 s on 16 vCPUs (AMD EPYC).", "r²SCAN single point with band energies (6 atoms, 10×10×10 k-mesh, bands at 108 k-points, spin-polarised): 30 s on 4 vCPUs (AMD EPYC).", "Together these used 29 vCPU-minutes."]}}